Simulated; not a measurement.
{"formula": "Bi3SbTe6", "space_group": "R-3m", "property": "phonon spectrum", "method": {"name": "harmonic phonons by finite displacements in r²SCAN+rVV10", "program": "The DFT code for the forces and phonopy 4.13 for the interpolation, with our own scripts for the force constants and sums", "known_error": "In our tests of r²SCAN on insulators without moments, the highest optical frequency at Γ, without any longitudinal shift, was typically 1.3% from the measured one (91 crystals) and the entropy at 298 K 1.2% (62), with nine in ten within about 6 and 4%, but one soft polar mode was 30% too low."}, "notes": ["The force constants are from frozen waves at 4 distinct wavevectors, on a superlattice that is at least 17 Å across.", "The LO–TO splitting is from Born charges and ε∞ found by perturbation theory with r²SCAN.", "The sums over the modes are given whether or not the crystal survives to each temperature, and leave out anharmonicity and thermal expansion.", "An instability between the calculated wavevectors could be missed, as could a weak one to a uniform strain.", "The Debye temperature is that of a Debye spectrum with the same mean frequency, and can lie far from the usual one, which rests on the sound waves.", "The dispersion's lines are in the reciprocal axes of the conventional cell, and run from Γ up to the wave that doubles the primitive cell. A point with * is interpolated, which is least sure for the lowest branches, and can make a real mode imaginary. At ζ = 0 the longitudinal modes have their shift for that direction.", "Wavevectors q are in the reciprocal axes of the conventional cell.", "The vibrations are calculated without spin–orbit coupling, which can shift them with such heavy atoms.", "The remaining notes are on the crystal's structure and ground state.", "The ground state's band edges weren't searched for again with spin–orbit coupling, so its gap with that may be too wide. The ground state's two gaps alone don't show whether spin–orbit coupling has inverted the bands.", "Without spin–orbit coupling, the gap in r²SCAN+rVV10 of a compound of Pb, Bi or Po can be far wider than the real one, as it is in PbTe and Bi₂Te₃.", "With spin–orbit coupling a gap in r²SCAN+rVV10 is usually too narrow, unless the bands are inverted, so it needn't be nearer the real one than the gap without."], "structure": {"cell": {"a": 8.737, "c": 31.327}, "sites": [["Bi", "18h", 0.1659, 0.8341, 0.7316], ["Sb", "6c", 0, 0, 0.3972], ["Te", "3a", 0, 0, 0], ["Te", "6c", 0, 0, 0.2126], ["Te", "9e", 0.5, 0, 0], ["Te", "18h", 0.162, 0.838, 0.5481]], "relaxed_in": "r²SCAN+rVV10", "starting_structure": "an ordered model of a disordered alloy, made by putting other elements into a structure from the Materials Project or the Crystallography Open Database and relaxing it with the learned potential PET-OMat"}, "values": {"has_imaginary_modes": false, "highest_frequency_cm-1": 155, "optical_frequencies_at_gamma_cm-1": [34, 34, 36, 38, 40, 40, 42, 42, 50, 52, 52, 53, 53, 54, 55, 55, 55, 63, 69, 69, 72, 75, 75, 75, 79, 79, 83, 86, 86, 95, 96, 96, 99, 99, 102, 103, 103, 103, 104, 104, 104, 107, 109, 109, 111, 111, 112, 112, 112, 123, 125, 125, 135, 140, 140, 141, 154], "frequencies_at_zone_boundary_cm-1": {"q = (0, 0, 3/2)": [15, 15, 23, 31, 31, 34, 36, 38, 38, 40, 40, 52, 53, 53, 56, 56, 56, 56, 59, 59, 59, 70, 73, 73, 74, 74, 76, 78, 80, 80, 88, 88, 98, 98, 100, 101, 102, 102, 102, 102, 102, 102, 105, 105, 105, 105, 106, 108, 108, 112, 112, 118, 120, 123, 123, 135, 140, 140, 151, 155], "q = (1/2, 0, 1/2)": [29, 30, 30, 31, 38, 38, 40, 41, 42, 44, 46, 46, 54, 54, 56, 57, 57, 57, 60, 61, 63, 64, 66, 70, 70, 73, 74, 76, 77, 79, 82, 86, 95, 96, 97, 98, 99, 99, 103, 104, 105, 106, 106, 108, 109, 111, 111, 112, 113, 116, 120, 120, 121, 123, 130, 131, 132, 132, 137, 144], "q = (0, 1/2, 1)": [30, 32, 32, 33, 37, 39, 40, 40, 42, 43, 45, 46, 53, 54, 56, 56, 57, 59, 60, 61, 62, 66, 68, 69, 70, 72, 72, 76, 77, 77, 83, 84, 94, 94, 97, 98, 102, 102, 103, 104, 105, 106, 107, 107, 107, 109, 113, 114, 116, 117, 117, 119, 120, 120, 130, 131, 131, 132, 137, 144]}, "dispersion_cm-1": {"(ζ, 0, 0)": {"ζ = 0": [0, 0, 0, 34, 34, 36, 38, 40, 40, 42, 42, 50, 51, 51, 53, 53, 54, 55, 55, 60, 63, 69, 72, 75, 75, 75, 79, 79, 83, 86, 86, 95, 96, 96, 99, 99, 102, 102, 103, 103, 104, 104, 104, 107, 109, 109, 111, 111, 112, 112, 112, 123, 123, 125, 133, 135, 140, 140, 141, 154], "ζ = 3/4*": [17, 17, 30, 34, 35, 39, 40, 41, 44, 45, 47, 48, 48, 51, 53, 53, 55, 57, 58, 59, 61, 68, 72, 74, 76, 76, 78, 79, 85, 86, 86, 90, 90, 90, 92, 98, 99, 101, 101, 102, 104, 105, 106, 107, 107, 108, 108, 110, 113, 115, 115, 120, 122, 122, 126, 132, 137, 138, 145, 150], "ζ = 3/2": [30, 32, 32, 33, 37, 39, 40, 40, 42, 43, 45, 46, 53, 54, 56, 56, 57, 59, 60, 61, 62, 66, 68, 69, 70, 72, 72, 76, 77, 77, 83, 84, 94, 94, 97, 98, 102, 102, 103, 104, 105, 106, 107, 107, 107, 109, 113, 114, 116, 117, 117, 119, 120, 120, 130, 131, 131, 132, 137, 144]}, "(ζ, ζ, 0)": {"ζ = 0": [0, 0, 0, 34, 34, 36, 38, 40, 40, 42, 42, 50, 51, 51, 53, 53, 54, 55, 55, 60, 63, 69, 72, 75, 75, 75, 79, 79, 83, 86, 86, 95, 96, 96, 99, 99, 102, 102, 103, 103, 104, 104, 104, 107, 109, 109, 111, 111, 112, 112, 112, 123, 123, 125, 133, 135, 140, 140, 141, 154], "ζ = 1/3*": [30, 33, 33, 37, 37, 38, 41, 42, 43, 43, 45, 49, 50, 52, 52, 54, 56, 58, 61, 62, 62, 63, 65, 70, 73, 74, 75, 77, 82, 86, 87, 88, 88, 89, 90, 93, 101, 101, 101, 102, 102, 104, 107, 109, 109, 112, 113, 113, 116, 118, 119, 123, 123, 124, 127, 130, 131, 135, 136, 137], "ζ = 1/2": [30, 32, 32, 33, 37, 39, 40, 40, 42, 43, 45, 46, 53, 54, 56, 56, 57, 59, 60, 61, 62, 66, 68, 69, 70, 72, 72, 76, 77, 77, 83, 84, 94, 94, 97, 98, 102, 102, 103, 104, 105, 106, 107, 107, 107, 109, 113, 114, 116, 117, 117, 119, 120, 120, 130, 131, 131, 132, 137, 144]}, "(0, 0, ζ)": {"ζ = 0": [0, 0, 0, 34, 34, 36, 38, 40, 40, 42, 42, 50, 51, 51, 53, 53, 55, 55, 55, 55, 63, 69, 69, 72, 75, 75, 75, 79, 79, 83, 86, 86, 95, 96, 96, 99, 99, 102, 103, 103, 104, 104, 104, 104, 107, 109, 109, 111, 111, 112, 112, 117, 123, 125, 125, 135, 140, 140, 150, 154], "ζ = 3/4*": [10, 10, 15, 32, 32, 35, 37, 39, 39, 40, 40, 51, 52, 52, 53, 55, 55, 58, 58, 58, 61, 70, 73, 73, 74, 74, 76, 76, 77, 81, 87, 87, 97, 97, 97, 100, 100, 101, 102, 103, 103, 104, 104, 104, 107, 108, 108, 110, 110, 112, 112, 118, 121, 124, 124, 135, 140, 140, 151, 155], "ζ = 3/2": [15, 15, 23, 31, 31, 34, 36, 38, 38, 40, 40, 52, 53, 53, 56, 56, 56, 56, 59, 59, 59, 70, 73, 73, 74, 74, 76, 78, 80, 80, 88, 88, 98, 98, 100, 101, 102, 102, 102, 102, 102, 102, 105, 105, 105, 105, 106, 108, 108, 112, 112, 118, 120, 123, 123, 135, 140, 140, 151, 155]}}, "density_of_states": {"bin_width_cm-1": 10, "percent_of_modes": [0, 1, 2, 9, 9, 11, 6, 9, 7, 8, 16, 8, 7, 6, 2, 0]}, "mean_frequency_cm-1": 83, "mean_frequency_by_element_cm-1": {"Bi": 68, "Sb": 88, "Te": 89}, "debye_temperature_of_the_mean_frequency_K": 159, "widest_gap_cm-1": 0, "zero_point_energy_meV_per_atom": 15.4, "vibrational_free_energy_meV_per_atom": {"50 K": 13, "100 K": 4, "200 K": -31, "298 K": -78, "600 K": -265, "1000 K": -575}, "vibrational_entropy_J_per_K_mol_atoms": {"50 K": 11.2, "100 K": 24.6, "200 K": 40.7, "298 K": 50.4, "600 K": 67.7, "1000 K": 80.4}, "isochoric_heat_capacity_J_per_K_mol_atoms": {"50 K": 15.8, "100 K": 21.9, "200 K": 24.1, "298 K": 24.6, "600 K": 24.8, "1000 K": 24.9}, "isochoric_specific_heat_at_298_K_J_per_g_K": 0.162, "mean_on_site_force_constant_N_per_m": {"Bi": 71, "Sb": 66, "Te": 66}, "rms_displacement_along_one_axis_at_298_K_Å": {"Bi": 0.126, "Sb": 0.13, "Te": 0.116}, "rms_displacement_along_one_axis_at_0_K_Å": {"Bi": 0.039, "Sb": 0.045, "Te": 0.042}, "rms_displacement_by_axis_at_298_K_Å": {"Bi": {"c": 0.139, "perpendicular to c": 0.12}, "Sb": {"c": 0.146, "perpendicular to c": 0.121}, "Te": {"c": 0.118, "perpendicular to c": 0.115}}}, "ground_state": {"method": "r²SCAN+rVV10", "program": "dft", "energy_above_hull_meV_per_atom": 0, "magnetic_order": "none"}, "notes_on_the_results": {"notes": ["The optical frequencies at Γ are without the shift of the longitudinal modes, which takes none above the highest.", "The zone's boundary is listed only where a wave doubles the cell. The softest mode there has 51% of its kinetic energy on Bi and 39% on Te, and moves the atoms mostly perpendicular to c.", "The spectrum has no gap wider than 6 cm⁻¹."]}, "run_times": {"this_property": ["r²SCAN+rVV10 single point, 64 runs: from 13 s (20 atoms, 128 k-points) to 5.1 min (40 atoms, 64 k-points) on 16 vCPUs (AMD EPYC), summing to 3.4 h.", "r²SCAN DFPT permittivity and Born charges with their ground state (20 atoms, 108 k-points, further k-points of its own for the field's response): 6.7 min on 16 vCPUs (AMD EPYC).", "phonopy, phonon spectrum and thermal properties from given force constants (20 atoms): 4 s on 4 vCPUs (AMD EPYC).", "phonopy, phonon density of states from given force constants (20 atoms): 3 s on 4 vCPUs (Intel Xeon).", "phonopy, phonon dispersion from given force constants (20 atoms): 1 s on 4 vCPUs (Intel Xeon).", "Together these used 57 vCPU-hours."]}}